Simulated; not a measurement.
{"formula": "MgMoO4", "space_group": "P2/c", "property": "point defect", "of": {"defect": "Mo vacancy"}, "method": {"name": "HSE06 supercell at one k-point, with the atoms held where r²SCAN left them after a search in PBEsol, and corrected for its size", "program": "VASP 6.6.1, with our DFT code for the band gap and the permittivities, and pydefect 0.10.1 for the correction", "known_error": "This sort of defect wasn't checked systematically, but donors' levels deeper than 0.1 eV were 0.3 eV from measured ones on average, and anion vacancies' 0.5 eV."}, "notes": ["Charges from +4 to −6 were calculated, in a supercell of 96 atoms whose images lie 11.0 Å apart. There, at one mean-value k-point, away from Γ, VASP relaxed 97 defect structures with PBEsol, and then, with r²SCAN, the best at each charge that the defect held. A relaxation stops, often at its first step in the second functional, once it is predicted to gain under 4 meV more in the first or 8 meV in the second, and that gain is counted. One that runs out of steps may have up to 50 meV left. The size correction (after Kumagai and Oba) uses a static permittivity of 11.3 to 19.8 by axis.", "Each charge's spin was chosen at a k-point that splits degenerate levels, and in PBEsol unless another came close there, so a higher one may be the true one. Only the nearest neighbours are listed, so longer bonds may be left out.", "The remaining notes are on the crystal's structure and ground state.", "The gap in r²SCAN is typically 20 to 30% too narrow, by our tests."], "caution": "Some of these results are doubtful; see the notes after them.", "structure": {"cell": {"a": 4.691, "b": 5.701, "c": 4.884, "beta": 89.98}, "sites": [["Mg", "2e", 0, 0.177, 0.25], ["Mo", "2f", 0.5, 0.6895, 0.25], ["O", "4g", 0.2438, 0.1217, 0.5975], ["O", "4g", 0.2836, 0.3931, 0.0591]], "relaxed_in": "r²SCAN", "starting_structure": "a calculated one from the Materials Cloud three-dimensional crystals database, as copied in the data set Massive Atomic Diversity"}, "values": {"host_band_gap_eV": 3.95, "stable_charges": null, "transition_levels": [{"charges": "+4/+3", "above_valence_band_eV": 0.31, "below_conduction_band_eV": 3.63}, {"charges": "+3/+1", "above_valence_band_eV": null, "below_conduction_band_eV": null}, {"charges": "+1/-1", "above_valence_band_eV": null, "below_conduction_band_eV": null}, {"charges": "-1/-2", "above_valence_band_eV": null, "below_conduction_band_eV": null}, {"charges": "-2/-3", "above_valence_band_eV": 3.28, "below_conduction_band_eV": 0.67}]}, "ground_state": {"method": "r²SCAN", "program": "our DFT code", "energy_above_hull_meV_per_atom": 6, "magnetic_order": "none"}, "notes_on_the_results": {"notes": ["VASP then ran HSE06 on eleven of the defect's structures and on the perfect cell, with the atoms held. Those are the states that were stable in r²SCAN or might become so, and the hybrid hasn't tested any other charge. The valence-band top is the perfect cell's highest level, moved by r²SCAN's step from its k-point to the true top, and the gap of 3.9 eV is HSE06's by our DFT code.", "The study in r²SCAN has these doubts. The closed shell at a charge of 0 came out unstable beside a stable open one, from whose structure it wasn't started. So a lower form or spin of it may have been missed, and its energy and levels aren't settled. That charge may be the lowest in mid-gap, so the energy there isn't settled. A separate search, for the crystal's neutral vacancies, which our DFT code relaxed from a learned potential's guesses, found this defect lower, with a formation energy at the valence-band top of 7.49 eV at a charge of 0. So which charges are stable isn't settled, nor is any level or energy that this undercuts. The hybrid ran only on its structures, so a level beside a charge of +1, 0 and −1 isn't settled here either.", "At a charge of +2 it was run only without spin, between two states that have spin. So a lower state there may have been missed, and the level that skips it isn't settled.", "As the Fermi level rises through the gap, the defect's charge seems to go from +4 to +3, then +1, then −1, then −2, then −3. (+4/+3) lies 0.31 eV above the valence-band top and 3.63 eV below the conduction-band bottom. (+3/+1) isn't settled, and came out 0.63 eV above the valence-band top and 3.31 eV below the conduction-band bottom. It takes more than one electron at once (negative U), and there the charge +2 lies 0.50 eV higher. (+1/−1) isn't settled, and came out 2.14 eV above the valence-band top and 1.81 eV below the conduction-band bottom. It takes more than one electron at once (negative U), and there the charge 0 lies 0.61 eV higher. (−1/−2) isn't settled, and came out 3.00 eV above the valence-band top and 0.95 eV below the conduction-band bottom. (−2/−3) lies 3.28 eV above the valence-band top and 0.67 eV below the conduction-band bottom.", "Counting from the valence-band top, the study from r²SCAN's energies, in the same gap, has (+4/+3) at 0.16 eV; (+3/+2) at 0.54 eV; (+2/+1) at 0.55 eV; (+1/−1) at 2.05 eV; (−1/−2) at 2.80 eV; (−2/−3) at 3.42 eV; (−3/−6) at 3.84 eV. Not all of that study's levels are settled.", "At a charge of −3, with one unpaired electron and 95% of the atoms' spin on two O, one O atom nearby moves 1.6 Å, into the empty site, and then has 1 O at 1.35 Å. At a charge of −2, with two unpaired electrons and 86% of the atoms' spin on two O, one O atom nearby moves 1.7 Å, into the empty site, and then has 1 O at 1.24 Å. At a charge of −1, with one unpaired electron and 87% of the atoms' spin on two O, one O atom nearby moves 1.8 Å, into the empty site, and then has 2 O at 1.33 to 1.40 Å. At a charge of +1, with one unpaired electron and 96% of the atoms' spin on three O, one O atom nearby moves 1.9 Å, into the empty site, and then has 2 O at 1.36 Å, while one other O atom moves 1.2 Å away from the site, and 5 atoms have between them formed 3 O–O bonds of 1.35 to 1.48 Å. At a charge of +3, with one unpaired electron and 91% of the atoms' spin on three O, one O atom nearby moves 1.8 Å, into the empty site, and then has 2 O at 1.34 to 1.38 Å, while one other O atom moves 1.2 Å away from the site, and 7 atoms have between them formed 4 O–O bonds of 1.34 to 1.47 Å.", "At a charge of +2, HSE06 leaves a force of 1.8 eV/Å, net of any in the perfect cell, on an atom of a localised state that misses being stable by 0.50 eV, so that state might gain up to some tenths of an eV by relaxing.", "At a charge of +2 and −2 at least one starting structure didn't settle, or rearranged the whole cell, and is left out. At a charge of −4 or above, the vacancy's holes can bond the anions around it in many ways. So further starting structures brought those anions together, or moved one towards the empty site. The most promising new structures, if any, were also relaxed in r²SCAN, and count where it finds them clearly lower. A still lower one isn't ruled out.", "In the study in r²SCAN, the last hole at a charge of +4 is bound hardly more deeply, if at all, than one that traps itself in the perfect crystal, which gains 0.63 eV with its self-interaction avoided. So it may belong or pass to the host, and that charge may not be stable. In such a compound of Mo, HSE06's gap may be too wide as well as too narrow, and the levels' depths err with it.", "The remaining notes are on the crystal's structure and ground state.", "The crystal lies 6 meV per atom above another structure of this formula, a measured one (COD 2300504) in space group C2/m."]}, "run_times": {"this_property": ["Our DFT code, r²SCAN single point (12 atoms, 72 k-points): 7 s on 4 vCPUs (AMD EPYC).", "Our DFT code, HSE06 single point with band energies (12 atoms, 72 k-points, bands at 5 k-points): 58 s on 16 vCPUs (AMD EPYC).", "Our DFT code, r²SCAN single point with band energies (12 atoms, 160 k-points, bands at 4 k-points): 10 s on 4 vCPUs (AMD EPYC).", "Our DFT code, r²SCAN DFPT Γ-point phonons, permittivity and Born charges with their ground state (12 atoms, 108 k-points, further k-points of its own for the field's response): 21 s on 16 vCPUs (Intel Xeon).", "pydefect, finite-size charge corrections, 115 runs: 2 to 5 s each on 4 vCPUs, summing to 4.6 min.", "Its runs, timed or not, include those on the perfect crystal, and the semilocal search for the defect's structures."]}}